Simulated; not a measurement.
{"formula": "Cs2Sr2NpS6", "space_group": "C2/m", "property": "magnetic ordering temperature, exchange couplings and magnons", "method": {"name": "r²SCAN+rVV10 fit to collinear orders' energies, with a classical Monte Carlo", "program": "The DFT code and UppASD 6.0.2", "known_error": "Our tests had too few crystals with such spins to give its error."}, "notes": ["These values belong to the calculated collinear order, which may well not be the real one, and another order would have others.", "The couplings are from the energies of collinear orders, with the relaxed crystal held. 10 runs were made, in cells of up to 22 atoms. The k-meshes have 12 to 18 points.", "The Curie–Weiss temperature is much rougher than an ordering temperature, and can have the wrong sign where couplings compete.", "With the same couplings, quantum spins S would have mean-field and Curie–Weiss temperatures (S + 1)/S times as large as these classical ones.", "The remaining notes are on the crystal's structure and ground state.", "A partly filled 5f shell has several states in r²SCAN, and a calculation can end in one that is up to 0.1 eV per atom above the lowest, with another gap and another ranking of the magnetic orders.", "The ground state's moments on neptunium are the spins alone, without the orbital moments that spin–orbit coupling brings. The real moments on neptunium, and their order, may be quite different, or they may vanish.", "r²SCAN puts the filled 5f levels of neptunium too high and the empty ones too low, so the real gap may be much wider than r²SCAN's.", "r²SCAN+rVV10 can choose the wrong magnetic order, or give one to a crystal that really has none."], "caution": "Some of these results are doubtful; see the notes after them.", "values": {"neel_temperature_K": null}, "structure": {"cell": {"a": 7.309, "b": 12.405, "c": 8.441, "beta": 107.63}, "sites": [["Cs", "4g", 0, 0.1774, 0], ["Sr", "4h", 0, 0.3351, 0.5], ["Np", "2c", 0, 0, 0.5], ["S", "4i", 0.2222, 0, 0.3164], ["S", "8j", 0.2095, 0.1462, 0.6828]], "relaxed_in": "r²SCAN+rVV10", "starting_structure": "a calculated one from the Alexandria database"}, "ground_state": {"method": "r²SCAN+rVV10", "program": "dft", "energy_above_hull_meV_per_atom": 81, "magnetic_order": "antiferromagnetic"}, "notes_on_the_results": {"notes": ["The fit is too poor for any of the figures below to be given as a value. Such a misfit comes from couplings of more than two spins, from orbitals that are filled differently in different orders, or from longer couplings than could be fitted.", "They are fitted to E = −Σ J e·e over pairs of unit vectors, so a positive J favours parallel spins. There are 4 couplings, out to 9.3 Å, which take in those of longer bonds. Of the couplings, 2 are too small to tell from none, and taken as none. The fit misses the energies by 0.18 meV per spin, where those energies span 1.6 meV per spin. The spins are Np 1.0 μB, as their shares of the net moment when all are parallel. Spin–orbit coupling is left out, and the functional describes the f moments of Np badly, so what follows may be far from the truth.", "The chief couplings in meV, each with the first atom's number of such neighbours and how their spins lie: Np–Np −0.29 (4 at 7.20 Å, half opposed), −0.41 (2 at 7.31 Å, opposed).", "All of one atom's couplings add up to: Np +0.82 meV. In such a sum each counts as positive where it favours this order. In the model, parallel spins lie 1.4 meV per spin above this order, with the structure held.", "Cooled in UppASD, the model ends in a spiral or canted state, 0.10 meV per spin below this order. That gain is 19.9% of the cooled state's energy. In that state the Np–Np pairs at 7.20 Å that are parallel in this order have a mean cosine of −0.35, and the Np–Np pairs at 7.20 Å that are opposed in this order have a mean cosine of −0.36. The gain is under twice what the fit misses its own energies by, so it doesn't show which state is really lower.", "In a classical Monte Carlo (UppASD) the cooled state orders at 1.1 K, against 3.9 K in mean field. That state isn't the collinear order that was calculated. In one direction its order has next to no stiffness, since its layers or chains are hardly coupled or since couplings cancel, and a lone layer or chain of such spins never quite orders. So the Monte Carlo's figure is only an estimate: the temperature at which the order spreads across the finite sample that was simulated, or across one of its layers. Whether and where the real crystal orders would depend on its anisotropy and on quantum fluctuations, which are left out. The Curie–Weiss temperature is −7.7 K for these classical spins.", "The remaining notes are on the crystal's structure and ground state.", "The spins lie 7.2 Å or more apart and hardly couple, so they would be paramagnetic at all but the lowest temperatures."]}, "run_times": {"this_property": ["r²SCAN+rVV10 single point, 10 runs (22 atoms, spin-polarised): from 21 s to 85 s (both of those: 18 k-points) on 16 vCPUs, summing to 8.0 min.", "UppASD, classical Heisenberg Monte Carlo temperature scan with the model's ground state (2 spins and 6 couplings per cell, supercells of some thousands of spins): 1.7 min on 16 vCPUs (AMD EPYC).", "Together these used 2.6 vCPU-hours."]}}